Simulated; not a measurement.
{"formula": "Hf2Fe12P7", "space_group": "P-6", "property": "surface energy and work function", "of": {"face": "(1 0 -1 0)", "terminations": ["FeP, with Fe at 0.18 Å beneath it as cut", "Fe, with P at 0.16 Å and Hf at 0.39 Å beneath it as cut"]}, "method": {"name": "r²SCAN on a slab", "program": "dft"}, "notes": ["The cut breaks 21.9 Fe–Fe (2.60 to 2.71 Å), 18.8 Fe–P (2.16 to 2.56 Å), 9.4 Hf–Fe (2.91 to 3.04 Å) and 6.3 Hf–P (2.74 Å) bonds per nm², for the two new faces together.", "The slab's two sides differ, so its energy and stress are their means, and any pair of numbers is in the order of the terminations.", "The slab is bare and stoichiometric. A learned potential (PET-OMat) chose its cut and starting positions, from which r²SCAN relaxed it, with its middle held.", "The values leave out spin–orbit coupling.", "The remaining notes are on the crystal's structure and ground state.", "r²SCAN puts the magnetic metals Cr, Fe and Co too low in energy beside many of their compounds, so one that has been made can seem unstable, most of all where that element is among its competing phases.", "r²SCAN can give a metal moments that are too large, or that the real one lacks, and can choose the wrong order."], "caution": "Some of these results are doubtful; see the notes after them.", "structure": {"cell": {"a": 8.82, "c": 3.616}, "sites": [["Hf", "1a", 0, 0, 0], ["Hf", "1d", "1/3", "2/3", 0.5], ["Fe", "3j", 0.0934, 0.3938, 0], ["Fe", "3j", 0.3848, 0.2113, 0], ["Fe", "3k", 0.0522, 0.7694, 0.5], ["Fe", "3k", 0.5448, 0.1164, 0.5], ["P", "1e", "2/3", "1/3", 0], ["P", "3j", 0.0857, 0.6364, 0], ["P", "3k", 0.2562, 0.043, 0.5]], "relaxed_in": "r²SCAN", "starting_structure": "a calculated one from the Materials Cloud three-dimensional crystals database, as copied in the data set Massive Atomic Diversity", "slab": {"atoms": 42, "thickness_A": 15.3, "surface_cell": {"a": 3.62, "b": 8.82, "gamma": 90.0}}}, "values": {"mean_surface_energy_J_per_m2": null, "work_function_eV": null}, "ground_state": {"method": "r²SCAN", "program": "dft", "energy_above_hull_meV_per_atom": 8, "magnetic_order": "ferrimagnetic", "kind_of_order_is_decided_in_this_method": false}, "notes_on_the_results": {"notes": ["Those differ slightly, which adds to the error of any difference between the runs, and can by itself fail a check.", "The slab, or the cell that it's set against, may not have kept the crystal's state of spins and orbitals. So its figures are unreliable, and none is given as a value.", "The remaining notes are on the crystal's structure and ground state.", "The magnetic order is undecided, since the lowest states are too close to rank with confidence."], "on_the_method": {"known_error": "None applies, since it gives no value."}}, "run_times": {"this_property": ["The learned potential PET-OMat, first guess at the structure, which DFT may not use (21 atoms): 8 s on 4 vCPUs (AMD EPYC).", "The learned potential PET-OMat, screening and relaxations of candidate slabs, 5 runs: from 39 s (at most 96 atoms, 1 face) to 2.8 min (at most 96 atoms, 8 faces) on 16 vCPUs (AMD EPYC), summing to 7.6 min.", "r²SCAN relaxation in a fixed cell (42 atoms, 50 k-points, spin-polarised, cell with vacuum, 15 steps): 3.5 h on 16 vCPUs (Intel Xeon).", "r²SCAN single point, 7 runs (spin-polarised): from 57 s (21 atoms, 882 k-points) to 13 min (63 atoms, 60 k-points, cell with vacuum) on 16 vCPUs, summing to 42 min.", "r²SCAN relaxation in a fixed cell, 3 runs (63 atoms, spin-polarised, cell with vacuum): from 5.8 min (25 k-points, 7 steps) to 19 min (30 k-points, 9 steps) on 16 vCPUs, summing to 31 min.", "Together these used 78 vCPU-hours.", "These runs were for 4 cuts of its faces together."]}}